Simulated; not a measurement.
{"formula": "LaTiSbO6", "space_group": "P312", "property": "infrared spectrum", "method": {"name": "r²SCAN, from the harmonic vibrations at Γ and the Born charges", "program": "dft", "known_error": "In our tests of r²SCAN on 200 measured infrared and Raman lines of 41 crystals, half of the frequencies were within 1.6% and nine in ten within 7%, soft ones worst, but no intensity was compared with a measurement."}, "notes": ["By symmetry, the optical modes are 3A1, seen in Raman spectra alone; 5A2, seen in infrared spectra alone; and 8E, seen in both Raman and infrared spectra.", "Only a few kinds of bond are examined in naming a mode's motion, so it may also stretch others.", "The lines are at their harmonic, transverse frequencies. Stability away from Γ wasn't calculated. Intensities are areas, averaged over directions and for a mole of the formula as it's written. A relative one has the largest as 100, and is null where symmetry forbids the line. Brackets give the direction of the field that is absorbed. Only the main shares of the kinetic energy are given.", "The values leave out spin–orbit coupling.", "The remaining notes are on the crystal's structure and ground state.", "In a wide-gap oxide of Ti, V, Nb, Ta, Mo or W, the gap in r²SCAN is typically 0 to 15% below the measured edge of absorption, by our tests."], "caution": "Some of these results are doubtful; see the notes after them.", "values": {"infrared_active_lines": 13, "strongest_line_cm-1": 405, "its_intensity_km_per_mol": 2519, "total_intensity_km_per_mol": 9764, "highest_polar_longitudinal_frequency_cm-1": 714, "lines": [{"frequency_cm-1": 108, "symmetry": "A2 (∥ c)", "relative_intensity": 12, "raman_active": false, "kinetic_energy": "La 40%, Sb 36%"}, {"frequency_cm-1": 121, "symmetry": "E (⊥ c)", "relative_intensity": 21, "raman_active": true, "kinetic_energy": "La 65%, O 16%"}, {"frequency_cm-1": 144, "symmetry": "A2 (∥ c)", "relative_intensity": 1, "raman_active": false, "kinetic_energy": "Ti 40%, O 34%"}, {"frequency_cm-1": 220, "symmetry": "E (⊥ c)", "relative_intensity": 2, "raman_active": true, "kinetic_energy": "O 96%"}, {"frequency_cm-1": 264, "symmetry": "A2 (∥ c)", "relative_intensity": 9, "raman_active": false, "kinetic_energy": "O 75%"}, {"frequency_cm-1": 293, "symmetry": "E (⊥ c)", "relative_intensity": 83, "raman_active": true, "kinetic_energy": "O 75%, Sb 16%"}, {"frequency_cm-1": 325, "symmetry": "A1", "relative_intensity": null, "raman_active": true, "kinetic_energy": "O 100%"}, {"frequency_cm-1": 352, "symmetry": "E (⊥ c)", "relative_intensity": 23, "raman_active": true, "kinetic_energy": "Ti 63%, Sb 19%, O 17%"}, {"frequency_cm-1": 405, "symmetry": "E (⊥ c)", "relative_intensity": 100, "raman_active": true, "kinetic_energy": "O 88%", "motion": "stretches Ti–O"}, {"frequency_cm-1": 474, "symmetry": "E (⊥ c)", "relative_intensity": 30, "raman_active": true, "kinetic_energy": "O 95%", "motion": "stretches Ti–O"}, {"frequency_cm-1": 487, "symmetry": "A2 (∥ c)", "relative_intensity": 53, "raman_active": false, "kinetic_energy": "O 66%, Ti 24%", "motion": "stretches Ti–O"}, {"frequency_cm-1": 512, "symmetry": "E (⊥ c)", "relative_intensity": 25, "raman_active": true, "kinetic_energy": "O 94%", "motion": "stretches Sb–O"}, {"frequency_cm-1": 573, "symmetry": "A2 (∥ c)", "relative_intensity": 21, "raman_active": false, "kinetic_energy": "O 87%", "motion": "stretches Sb–O"}, {"frequency_cm-1": 634, "symmetry": "E (⊥ c)", "relative_intensity": 7, "raman_active": true, "kinetic_energy": "O 94%", "motion": "stretches Sb–O"}, {"frequency_cm-1": 658, "symmetry": "A1", "relative_intensity": null, "raman_active": true, "kinetic_energy": "O 100%", "motion": "stretches Ti–O"}, {"frequency_cm-1": 680, "symmetry": "A1", "relative_intensity": null, "raman_active": true, "kinetic_energy": "O 100%", "motion": "stretches Sb–O"}]}, "structure": {"cell": {"a": 5.225, "c": 5.187}, "sites": [["La", "1a", 0, 0, 0], ["Ti", "1d", "1/3", "2/3", 0.5], ["Sb", "1f", "2/3", "1/3", 0.5], ["O", "6l", 0.0019, 0.3754, 0.289]], "relaxed_in": "r²SCAN", "starting_structure": "a calculated one from the Materials Project"}, "ground_state": {"method": "r²SCAN", "program": "dft", "energy_above_hull_meV_per_atom": 8, "magnetic_order": "none"}, "notes_on_the_results": {"notes": ["The second strongest line, at 293 cm⁻¹, is 83% as strong as the strongest, so a small error could make them change places.", "The Born charges, as means over directions and each element's atoms, are 4.58 for La, 5.10 for Ti, 4.63 for Sb and −2.38 for O. A line's dipole needn't follow from the mean Born charges, since their principal values run from 3.84 to 5.73 for Ti, from 3.10 to 5.39 for Sb and from −3.41 to −1.20 for O.", "The remaining notes are on the crystal's structure and ground state.", "The crystal lies 8 meV per atom above another structure of this formula, one built by analogy with a form of LaTiTaO₆, in space group Pna2_1."]}, "run_times": {"this_property": ["r²SCAN DFPT Γ-point phonons, permittivity and Born charges with their ground state (9 atoms, 81 k-points, further k-points of its own for the field's response): 20 s on 16 vCPUs (AMD EPYC)."]}}